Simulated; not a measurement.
{"formula": "C24H34N2O2Si2", "space_group": "P-1", "property": "Bader charges", "method": {"name": "r²SCAN+rVV10, with Bader's analysis of the density", "program": "our DFT code", "known_error": "In our tests on over 100 crystals, our DFT code's and VASP's mean charges of an element differed by 0.01 e in the median, and by about 0.3 e at most, in perchlorates, where our DFT code's match a calculation with all the electrons."}, "notes": ["Sites are numbered by element in the order of the structure's list, and are given only where an element's atoms differ by 0.05 e or more.", "A Bader charge is not an oxidation state: in a salt it's usually smaller, and in an alloy it also counts how the atoms share the space.", "Our own script averages the atoms' charges, and gives any maximum of the density on a bond between two like atoms of a non-metal or metalloid to those atoms.", "The remaining notes are on the crystal's structure and ground state.", "In a crystal of molecules, the gap in r²SCAN+rVV10 was typically 35 to 45% narrower than by G₀W₀ in our tests."], "structure": {"cell": {"a": 6.204, "b": 9.199, "c": 10.544, "alpha": 87.51, "beta": 73.05, "gamma": 82.98}, "sites": [["N", "2i", 0.1983, 0.1046, 0.1152], ["H", "2i", 0.0519, 0.8606, 0.0611], ["H", "2i", 0.024, 0.3784, 0.5541], ["H", "2i", 0.097, 0.2847, 0.8549], ["H", "2i", 0.1345, 0.9467, 0.3424], ["H", "2i", 0.1724, 0.6081, 0.2294], ["H", "2i", 0.1783, 0.4492, -0.0063], ["H", "2i", 0.1876, 0.2227, 0.5961], ["H", "2i", 0.1864, 0.7281, 0.7035], ["H", "2i", 0.2306, 0.0405, 0.7435], ["H", "2i", 0.246, 0.3992, 0.6251], ["H", "2i", 0.2602, 0.6736, 0.535], ["H", "2i", 0.3002, 0.9702, 0.8853], ["H", "2i", 0.3033, 0.8497, 0.5744], ["H", "2i", 0.3429, 0.025, 0.3915], ["H", "2i", 0.4216, 0.8466, 0.1414], ["H", "2i", 0.4547, 0.5715, 0.1299], ["H", "2i", 0.485, 0.7782, 0.2866], ["Si", "2i", 0.4, 0.3376, 0.3884], ["C", "2i", 0.1119, 0.1836, 0.9119], ["C", "2i", 0.1703, 0.2181, 0.0351], ["C", "2i", 0.1945, 0.3345, 0.5565], ["C", "2i", 0.2024, 0.36, 0.061], ["C", "2i", 0.2629, 0.1269, 0.2224], ["C", "2i", 0.272, 0.3825, 0.1716], ["C", "2i", 0.2899, 0.0701, 0.8261], ["C", "2i", 0.2961, 0.9932, 0.305], ["C", "2i", 0.3045, 0.2646, 0.2547], ["C", "2i", 0.3102, 0.7349, 0.6062], ["C", "2i", 0.3229, 0.5271, 0.2102], ["C", "2i", 0.4767, 0.8767, 0.2253], ["O", "2i", 0.3968, 0.5084, 0.3264]], "relaxed_in": "r²SCAN+rVV10", "starting_structure": "a measured one from the Crystallography Open Database"}, "values": {"mean_charges_e": {"N": -1.3, "H": 0.02, "Si": 3.02, "C": -0.06, "O": -1.4}, "charges_of_unlike_sites_e": {"H1": 0.06, "H2": 0.04, "H3": -0.01, "H4": 0.02, "H5": 0.04, "H6": 0.04, "H7": 0.02, "H8": 0.04, "H9": -0.01, "H10": 0.05, "H11": 0.05, "H12": 0.02, "H13": 0.01, "H14": -0.02, "H15": 0.01, "H16": 0.04, "H17": 0.02, "C1": 0.02, "C2": 0.56, "C3": -0.82, "C4": -0.06, "C5": 0.58, "C6": -0.07, "C7": 0.03, "C8": 0.03, "C9": -0.7, "C10": -0.82, "C11": 0.51, "C12": 0.02}, "mean_basin_volumes_Å3": {"N": 15.5, "H": 7.0, "Si": 4.2, "C": 10.2, "O": 15.9}}, "ground_state": {"method": "r²SCAN+rVV10", "program": "our DFT code", "energy_above_hull_meV_per_atom": 180, "magnetic_order": "none"}, "notes_on_the_results": {"notes": ["The basins leave out 3% of the cell, where the density is under 0.001 electrons per bohr³."]}, "run_times": {"this_property": ["Our DFT code, r²SCAN+rVV10 single point with Bader charges (64 atoms, 72 k-points): 54 s on 16 vCPUs (Intel Xeon)."]}}